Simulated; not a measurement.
{"formula": "NiTi3Sb2(PO4)6", "space_group": "R3", "property": "electric field gradients and quadrupole couplings", "method": {"name": "r²SCAN+U (U = 2.4 eV on Ni and 1.4 eV on Ti)", "program": "our DFT code", "known_error": "In our tests on 74 crystals, none a known magnet or with a U, 83 quadrupole couplings lay typically 10% from the measured ones, but small ones can be far off, and in four salts with nearly degenerate d orbitals Fe's Mössbauer splittings were mostly 1.6 to 3 times too large."}, "notes": ["The gradients are for atoms at rest. Vzz is the tensor's principal value of largest size. A coupling is the size of eQVzz/h, for the isotope's tabulated quadrupole moment Q (Stone, IAEA, INDC(NDS)-0833, 2021). A site's number counts its element's sites in the structure's order.", "Spin–orbit coupling is left out, which can move the gradients at and beside Sb. In our tests it moved some heavy elements' by next to nothing, and Bi's in Bi₂Se₃ by over half.", "The gradient at Ni is less sure than the known error says. In our repeats of gradients over 0.3 × 10²¹ V/m² that passed our other checks, our DFT code's and VASP's sizes differed by over a quarter at 17 of 48 sites of Ni and 12 of 44 of Ir, against 4% of all others.", "The gradients are those of the magnetic state, whose order, uneven filling of the orbitals or slight distortion can give a site a gradient or an asymmetry that the structure's symmetry forbids. Where it makes a site's atoms differ, the largest is given. An NQR line leaves out the hyperfine field of that order, which would split it.", "The remaining notes are on the crystal's structure and ground state.", "In our tests on oxides, the gap in r²SCAN with a U missed measured ones by 0.5 eV on average, and was about as often too wide as too narrow.", "r²SCAN+U can choose the wrong magnetic order, or give one to a crystal that really has none."], "caution": "Some of these results are doubtful; see the notes after them.", "structure": {"cell": {"a": 8.428, "c": 23.224}, "sites": [["Ni", "3a", 0, 0, 0.009], ["Ti", "3a", 0, 0, 0.1996], ["Ti", "3a", 0, 0, 0.5024], ["Ti", "3a", 0, 0, 0.6988], ["Sb", "3a", 0, 0, 0.3729], ["Sb", "3a", 0, 0, 0.8825], ["P", "9b", 0.0024, 0.2902, 0.0947], ["P", "9b", 0.0431, 0.6667, 0.2635], ["O", "9b", 0.0265, 0.8127, 0.5406], ["O", "9b", -0.0182, 0.8055, 0.2569], ["O", "9b", 0.0568, 0.2089, 0.746], ["O", "9b", 0.0859, 0.2358, 0.0466], ["O", "9b", 0.1307, 0.4513, 0.8195], ["O", "9b", 0.1683, 0.7097, 0.3152], ["O", "9b", 0.1439, 0.5068, 0.1009], ["O", "9b", 0.1971, 0.7304, 0.6071]], "relaxed_in": "r²SCAN+U (U = 2.4 eV on Ni and 1.4 eV on Ti)", "starting_structure": "a calculated one from the Alexandria database"}, "values": {"sites": {"Ni": {"Vzz_1e21_V_per_m2": 0.84, "asymmetry": 0.0, "isotope": "61Ni", "quadrupole_coupling_size_MHz": 3.28, "highest_NQR_line_MHz": 1.64}, "Ti1": {"Vzz_1e21_V_per_m2": -11.1, "asymmetry": 0.0, "isotope": "49Ti", "quadrupole_coupling_size_MHz": 66.5, "highest_NQR_line_MHz": 14.3}, "Ti2": {"Vzz_1e21_V_per_m2": -8.56, "asymmetry": 0.0, "isotope": "49Ti", "quadrupole_coupling_size_MHz": 51.1, "highest_NQR_line_MHz": 11.0}, "Ti3": {"Vzz_1e21_V_per_m2": -0.08, "asymmetry": 0.0, "isotope": "49Ti", "quadrupole_coupling_size_MHz": 0.48, "highest_NQR_line_MHz": 0.103}, "Sb1": {"Vzz_1e21_V_per_m2": -34.8, "asymmetry": 0.0, "Vzz_axis": "along c", "isotope": "121Sb", "quadrupole_coupling_size_MHz": 456, "highest_NQR_line_MHz": 137}, "Sb2": {"Vzz_1e21_V_per_m2": -38.6, "asymmetry": 0.0, "Vzz_axis": "along c", "isotope": "121Sb", "quadrupole_coupling_size_MHz": 506, "highest_NQR_line_MHz": 152}, "P1": {"Vzz_1e21_V_per_m2": 4.8, "asymmetry": 0.47}, "P2": {"Vzz_1e21_V_per_m2": 3.95, "asymmetry": 0.53}, "O1": {"Vzz_1e21_V_per_m2": 8.76, "asymmetry": 0.13, "isotope": "17O", "quadrupole_coupling_size_MHz": 5.42, "highest_NQR_line_MHz": 1.62}, "O2": {"Vzz_1e21_V_per_m2": 8.66, "asymmetry": 0.21, "isotope": "17O", "quadrupole_coupling_size_MHz": 5.36, "highest_NQR_line_MHz": 1.59}, "O3": {"Vzz_1e21_V_per_m2": 9.77, "asymmetry": 0.09, "isotope": "17O", "quadrupole_coupling_size_MHz": 6.05, "highest_NQR_line_MHz": 1.81}, "O4": {"Vzz_1e21_V_per_m2": 8.54, "asymmetry": 0.5, "isotope": "17O", "quadrupole_coupling_size_MHz": 5.29, "highest_NQR_line_MHz": 1.52}, "O5": {"Vzz_1e21_V_per_m2": 9.36, "asymmetry": 0.12, "isotope": "17O", "quadrupole_coupling_size_MHz": 5.79, "highest_NQR_line_MHz": 1.73}, "O6": {"Vzz_1e21_V_per_m2": 9.81, "asymmetry": 0.08, "isotope": "17O", "quadrupole_coupling_size_MHz": 6.07, "highest_NQR_line_MHz": 1.82}, "O7": {"Vzz_1e21_V_per_m2": 9.92, "asymmetry": 0.8, "isotope": "17O", "quadrupole_coupling_size_MHz": 6.14, "highest_NQR_line_MHz": 1.68}, "O8": {"Vzz_1e21_V_per_m2": 10.1, "asymmetry": 0.93, "isotope": "17O", "quadrupole_coupling_size_MHz": 6.28, "highest_NQR_line_MHz": 1.68}}}, "ground_state": {"method": "r²SCAN+U", "program": "our DFT code", "energy_above_hull_meV_per_atom": 62, "magnetic_order": "ferromagnetic", "kind_of_order_is_decided_in_this_method": false}, "notes_on_the_results": {"notes": ["By Löwdin's projections, Sb1's p orbital along the axis of Vzz holds 0.70 electrons, and the two across it 0.43 each on average; Sb2's p orbital along the axis of Vzz holds 0.78 electrons, and the two across it 0.44 each on average. These counts move charge from anions to cations, so they compare only between sites with like neighbours, and to about 0.03 electron. In our tests such counts followed large changes of a gradient, but not always those of about 10%.", "Where the asymmetry is near 1, Vzz's sign and axis say little.", "The remaining notes are on the crystal's structure and ground state.", "The crystal's relaxation moved far from the starting structure.", "The magnetic order is undecided, since the lowest states are too close to rank with confidence.", "The electrons with a U may settle in several states, and this is the lowest that a search found in this cell."]}, "run_times": {"this_property": ["Our DFT code, r²SCAN+U single point with electric field gradients (36 atoms, 108 k-points, spin-polarised): 59 s on 16 vCPUs (AMD EPYC).", "Our DFT code, r²SCAN+U single point (36 atoms, 108 k-points, spin-polarised): 79 s on 16 vCPUs (AMD EPYC).", "Together these used 37 vCPU-minutes."]}}